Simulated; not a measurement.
{"property": "migration barrier of a dopant or an impurity", "host": "GaN", "host_structure": "wurtzite", "guest": "As", "defect": "interstitial As", "charge": 3, "unpaired_electrons": 0, "choice_of_charge": "A rough first look in r²SCAN tried the charges +5, +3, +1 and −1. This one was taken as the lowest of those over part of the gap. It needn't be the stable one at a given Fermi level.", "definition": "The highest point of the lowest path that was found on which the guest can travel without end in at least one direction, counted from the defect's lowest form (a form is a relaxed local minimum), at a fixed charge and spin. As for diffusion in equilibrium, the path needn't pass through that form, though a guest that starts there has to get out of it first. The guest may take a host atom's site while that atom stays beside it (within 3.3 Å for the lowest form, unless the path has a lower one, and about 4.7 Å on the way, or 0.3 Å more in the larger cell). It leaves out the energy to form the defect, and any trapping at others.", "method": "Plane-wave PAW DFT in our DFT code, on the host's r²SCAN lattice, with the supercell fixed and all atoms free. Forms were relaxed from many starts and joined by climbing-image elastic bands, in r²SCAN at 420 eV, in 96 sites with one mean-value k-point. The search then went on from its low forms and hops in 300 sites with one mean-value k-point. In all it took 119 relaxations and 116 bands in r²SCAN. r²SCAN's barrier is from single points on the deciding structures, at 520 eV with 2×2×2 k-points. HSE06's adds to each of those the change from r²SCAN to HSE06 in the 96-site cell, where both relaxed the forms and the bands. HSE06 had no search of its own. The barrier has no spin polarisation. Single points at 420 eV, with the searches' k-points, then tested the lowest form and the highest saddle against r²SCAN's triplet and, if that lay under 2.5 eV above, against a start with opposite spins. Warnings about magnetism can come from those. A charged cell has a uniform background, and no correction, which would nearly cancel in a barrier. There is no zero-point, thermal, spin–orbit or added dispersion term.", "known_errors": "Against measured barriers of interstitials, r²SCAN missed 13 in covalent semiconductors, mostly silicon, by 0.11 eV on average (at worst 0.75 too low); 5 of H, Li and He in TiO₂, SnO₂ and In₂O₃ by 0.42 eV on average (at worst 1.15 too low); and 10 loosely measured ones, most in nitrides, by 0.43 eV on average (at worst 1.15 too low). HSE06 did about as well. None was of a halogen or in HfO₂, ZrO₂ or Al₂O₃, and a measured barrier can include trapping or be along a harder direction. The search can miss a lower form or path. A second one, with other random starts and twice the effort, moved 3 of 97 barriers by over 0.1 eV. VASP, on the same structures, came within 0.02 eV of 18 r²SCAN barriers of closed-shell defects in hosts with a gap, on average, and 0.11 at worst.", "migration_barrier_eV": {"r2SCAN": 0.97, "HSE06": 1.19}, "r2SCAN_barrier_is_for_travel": "within the (0 0 1) plane", "directions": {"about": "These are r²SCAN's as relaxed, and those by extent count from form A. Directions and planes are in the conventional cell, and stand for their equivalents, which together may span more dimensions than one path does. All but the lowest had a lighter search, and so are upper bounds.", "r2SCAN_barriers_by_extent_of_travel_eV": {"within the (0 0 1) plane": 0.97, "in all three dimensions": 1.45}}, "path": {"about": "Structures and energies here are r²SCAN's as relaxed, before the final single points, and energies count from form A. A letter stands for all of a form's copies by symmetry, and a hop may be taken either way. Up to five of the lowest forms are listed, with those on the path. Other atoms than those named may lie well off their sites.", "forms": {"A": {"r2SCAN_energy_eV": 0.0, "is": "As between the sites. Nearest to the guest are 3 N at 1.80 to 2.00 Å."}, "B": {"r2SCAN_energy_eV": 0.36, "is": "As 0.3 Å from a site of Ga, with a displaced Ga atom 2.3 Å from it. Nearest to the guest are 3 N at 1.83 to 1.87 Å and 1 Ga at 2.27 Å."}, "C": {"r2SCAN_energy_eV": 0.74, "is": "As between the sites, with a displaced Ga atom 2.2 Å from it. Nearest to the guest are 3 N at 1.84 to 1.86 Å and 1 Ga at 2.21 Å."}, "D": {"r2SCAN_energy_eV": 0.83, "is": "As 0.5 Å from a site of Ga, with a displaced Ga atom 2.4 Å from it. Nearest to the guest are 2 N at 1.80 to 1.82 Å."}, "E": {"r2SCAN_energy_eV": 1.02, "is": "As on a site of Ga, with a displaced Ga atom 2.3 Å from it. Nearest to the guest are 4 N at 1.95 to 1.99 Å and 1 Ga at 2.34 Å."}}, "hops": [{"hop": 1, "between": ["A", "D"], "largest_moves": "As by 1.6 Å and Ga by 1.5 Å", "r2SCAN_energies_along_it_eV": [0.0, 0.07, 0.11, 0.42, 0.8, 0.97, 0.83], "is_the_highest": true}, {"hop": 2, "between": ["D", "D"], "largest_moves": "N by 0.5 Å and N by 0.5 Å", "r2SCAN_energies_along_it_eV": [0.83, 0.85, 0.85, 0.85, 0.83]}, {"hop": 3, "between": ["A", "A"], "largest_moves": "Ga by 0.6 Å, Ga by 0.6 Å and As by 0.5 Å", "r2SCAN_energies_along_it_eV": [0.0, 0.04, 0.07, 0.06, 0.0]}], "a_sequence_of_hops_that_repeats": [1, 2, 1, 3], "at_the_highest_saddle": "Nearest to the guest are 2 N at 1.77 to 1.81 Å."}, "r2SCAN_as_relaxed_by_sites_in_the_supercell_eV": {"96": 0.99, "300": 0.97, "96, for the larger cell's form and saddle": 1.0}, "structures": {"about": "The cells are the host's r²SCAN ones. The atoms are those within 4.5 Å of the guest, in Å from it, as r²SCAN relaxed them. The saddle needn't lie beside the lowest form.", "space_group": "P6_3mc (186)", "conventional_cell_ang": [[3.183, 0.0, 0.0], [-1.591, 2.757, 0.0], [0.0, 0.0, 5.183]], "supercell_ang": [[0.0, 0.0, 15.55], [15.915, 0.0, 0.0], [-7.957, 13.783, 0.0]], "lowest_form": ["As 0.00 0.00 0.00", "N 1.24 -0.72 1.09", "N -0.20 1.85 0.72", "N -1.71 -0.75 0.72", "Ga 1.36 -0.78 -2.00", "Ga -0.26 2.08 -1.45", "Ga -1.93 -0.81 -1.45", "Ga -0.29 -1.94 1.64", "Ga 1.54 1.22 1.64", "N -0.30 -1.77 -2.01", "N 1.38 1.15 -2.01", "Ga -1.96 1.13 1.48", "N -1.86 1.07 -1.92", "N -0.25 -3.57 0.72", "N 2.97 2.00 0.72", "Ga 2.97 -1.72 1.39", "Ga -0.25 -3.56 -1.26", "Ga 2.96 2.00 -1.26", "N 1.36 1.10 3.48", "N -0.27 -1.73 3.48", "N 2.97 -1.72 -1.94", "N -1.84 1.06 3.37", "N -3.44 1.99 0.71", "Ga -0.24 3.88 1.37", "Ga -3.48 -1.73 1.37", "Ga -3.46 1.99 -1.26", "Ga 1.36 -0.79 4.01", "N -0.25 3.89 -1.91", "N -3.49 -1.73 -1.91", "Ga -0.32 -1.76 -3.99", "Ga 1.36 1.16 -3.99", "Ga -1.87 1.08 -3.90"], "highest_saddle": ["As 0.00 0.00 0.00", "N -0.56 0.17 1.68", "N 1.04 1.09 -1.00", "Ga -1.48 -0.62 -1.68", "Ga 2.69 -0.03 -0.45", "Ga 1.09 1.08 2.30", "N -0.78 -2.32 -1.44", "N -2.41 0.93 -1.23", "N 2.52 0.02 1.49", "Ga -0.67 -1.89 2.16", "Ga 0.91 -2.82 -0.55", "Ga 0.97 2.94 -0.41", "N 0.90 -2.73 1.42", "N 2.48 -1.83 -1.14", "Ga -2.32 1.00 2.16", "Ga 0.91 0.91 -3.07", "N 0.95 2.83 1.52", "Ga -2.25 2.79 -0.49", "N -0.75 -0.09 -3.54", "Ga 2.51 -1.84 2.12", "Ga -2.35 -2.96 -0.49", "N -2.25 -2.74 1.44", "N -2.25 2.78 1.45", "N -0.67 3.68 -1.12", "Ga -3.97 0.00 -0.46", "Ga -0.65 -2.20 -3.39", "N -3.83 0.01 1.47", "Ga -2.43 1.06 -3.29", "Ga -0.67 3.72 2.14", "N -3.81 -1.83 -1.17", "N 0.95 0.95 4.17", "N 4.15 0.94 -1.14", "Ga 2.53 -1.86 -3.10", "N 2.48 -0.01 -3.69"]}, "warnings_in_any_run_including_those_set_aside": {"cutoff_below_recommended": "The cutoff of 420 eV is below the recommended 500 eV.", "barrier_in_doubt": "The path is highest at an end point, so it has no barrier, to the accuracy of force_tolerance.", "neb_end_point": "The last end point is at least 0.771 eV higher than another geometry on the same side of the energy maximum, so the barrier from this end point is underestimated.", "lost_moment": "An atom or the cell lost its initial magnetic moment."}, "run_times": ["a first look at one charge, with several r²SCAN relaxations side by side, in our DFT code (97 atoms): 243 s on 16 vCPUs (AMD EPYC).", "a stretch of the search, which is many r²SCAN relaxations and elastic bands, in our DFT code, 7 runs (97 to 301 atoms): 1,981 to 7,560 s each on 16 vCPUs (AMD EPYC).", "r²SCAN single point, in our DFT code, 2 runs (97 atoms): 23 s each on 16 vCPUs (AMD EPYC).", "r²SCAN single point, at the higher cutoff and on the finer mesh, in our DFT code, 3 runs (301 atoms): 419 to 603 s each on 16 vCPUs (AMD EPYC).", "relaxations in r²SCAN and then in HSE06, in our DFT code (97 atoms): 113 s on 16 vCPUs (AMD EPYC).", "elastic bands in r²SCAN and then in HSE06, with their ends' relaxations, in our DFT code, 2 runs (97 atoms): 553 to 657 s each on 16 vCPUs (AMD EPYC).", "HSE06 single point, in our DFT code (97 atoms): 83 s on 16 vCPUs (AMD EPYC).", "r²SCAN single points that test a closed shell against spin-polarised states, in our DFT code (301 atoms): 828 s on 16 vCPUs (AMD EPYC).", "r²SCAN and HSE06 single points that test a closed shell against spin-polarised states, in our DFT code, 2 runs (97 atoms): 278 to 341 s each on 16 vCPUs (AMD EPYC)."]}